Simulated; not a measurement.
{"formula": "La4IrGa3", "space_group": "Pmm2", "property": "Mössbauer parameters", "of": {"nucleus": "193Ir"}, "method": {"name": "r²SCAN", "program": "dft", "known_error": "These runs use's own PAW data, which differ from the ground state's."}, "notes": ["Spin–orbit coupling is left out, which can move the gradients at and beside Ir. In our tests it moved some heavy elements' by next to nothing, and Bi's in Bi₂Se₃ by over half."], "structure": {"cell": {"a": 4.343, "b": 4.503, "c": 10.975}, "sites": [["La", "1a", 0, 0, 0], ["La", "1b", 0, 0.5, 0.4714], ["La", "1c", 0.5, 0, 0.7018], ["La", "1d", 0.5, 0.5, 0.2045], ["Ir", "1a", 0, 0, 0.2685], ["Ga", "1b", 0, 0.5, 0.7746], ["Ga", "1c", 0.5, 0, 0.4044], ["Ga", "1d", 0.5, 0.5, 0.9139]], "relaxed_in": "r²SCAN", "starting_structure": "a calculated one from the Alexandria database"}, "values": {"sites": {"Ir": {"isomer_shift_mm_per_s": 1.7, "quadrupole_splitting_mm_per_s": -3.99, "Vzz_1e21_V_per_m2": -25.9, "asymmetry": 0.07, "Vzz_axis": "along a"}}}, "ground_state": {"method": "r²SCAN", "program": "dft", "energy_above_hull_meV_per_atom": 37, "magnetic_order": "none"}, "notes_on_the_results": {"notes": ["The parameters are for atoms at rest. Velocities are for the γ ray of 73 keV. The splitting has the sign of eQVzz, for the ground level's tabulated quadrupole moment Q of +751 mb (Stone, IAEA, INDC(NDS)-0833, 2021).", "By Löwdin's projections in the DFT code, Ir's d orbitals hold 8.10 electrons, and dxy + dx²−y² − (dxz + dyz)/2 − dz² is +0.05, with z along the axis of Vzz. These counts move charge from anions to cations, so they compare only between sites with like neighbours, and to about 0.03 electron. A positive imbalance makes Vzz more positive, but uneven p orbitals, which aren't counted, often outweigh it.", "The isomer shift is against Ir metal, from the density at the nucleus by a straight line that is fitted to the measured shifts of 7 sites. So few sites make the known error itself unsure, and five of them are complex ions, which we calculated in salts of our own choice."]}, "run_times": {"this_property": ["r²SCAN single point with electric field gradients (8 atoms, 1,820 k-points): 5.5 min on 4 vCPUs (Intel Xeon).", "r²SCAN single point with electric field gradients on a coarser k-mesh as a check (8 atoms, 880 k-points): 69 s on 4 vCPUs (Intel Xeon).", "r²SCAN single point (8 atoms, 432 k-points): 55 s on 4 vCPUs (AMD EPYC).", "Together these used 30 vCPU-minutes."]}}